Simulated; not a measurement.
{"formula": "Ag2SnSiTe4", "space_group": "Fmm2", "property": "band gap under pressure", "method": {"name": "r²SCAN+rVV10, from cells of slightly less and more volume with the shape and atoms relaxed, at 0 K", "program": "dft", "known_error": "In our tests of r²SCAN on nine mostly stiff crystals without moments, the gap's dE/d ln V was on average 1.0 eV from the measured one and its dE/dP 7 meV per GPa, though a soft crystal's error per GPa can be many times that."}, "notes": ["The slopes leave out spin–orbit coupling, which can change them.", "The remaining notes are on the crystal's structure and ground state.", "r²SCAN+rVV10 puts Cu's and Ag's filled d levels too high, so such a compound's gap is typically 0.6 to 1.1 eV too narrow, and can close."], "caution": "Some of these results are doubtful; see the notes after them.", "values": {"gap_slope_with_pressure_meV_per_GPa": null, "gap_slope_with_log_volume_eV": null, "least_direct_gap_slope_with_log_volume_eV": -1.06, "hydrostatic_bulk_modulus_GPa": 34.5}, "structure": {"cell": {"a": 8.393, "b": 10.128, "c": 11.712}, "sites": [["Ag", "8b", 0.25, 0.25, 0], ["Sn", "4a", 0, 0, 0.2207], ["Si", "4a", 0, 0, 0.7647], ["Te", "8c", 0, 0.2112, 0.6557], ["Te", "8d", 0.2421, 0, 0.8972]], "relaxed_in": "r²SCAN+rVV10", "starting_structure": "a calculated one from the Alexandria database"}, "ground_state": {"method": "r²SCAN+rVV10", "program": "dft", "energy_above_hull_meV_per_atom": 71, "band_gap_eV": 0.47, "band_gap_with_spin_orbit_eV": 0.39, "magnetic_order": "none"}, "notes_on_the_results": {"notes": ["With 2% less and more volume (steps of 0.02 in ln V), and the shape and atoms relaxed, the pressure changes by +0.72 and −0.66 GPa, which is a bulk modulus of 34.5 GPa. Each 1% of volume changes a by 0.40%, b by 0.07% and c by 0.53%.", "The r²SCAN+rVV10 gap changes by +32 meV when squeezed and by −56 meV when stretched. Those make no single slope, as the top of the valence bands moves to another k-point when squeezed. The squeezed side alone gives a dE/d ln V of −1.60 eV and the stretched side −2.81, and neither counts as a result.", "The least direct gap changes by +23 meV when squeezed and by −20 meV when stretched, so its dE/d ln V is −1.06 eV and its dE/dP is 30.6 meV per GPa.", "Its elastic constants didn't settle whether the structure is mechanically stable, and these results are for it with its symmetry kept."]}, "run_times": {"this_property": ["r²SCAN+rVV10 relaxation in a fixed cell, 8 runs (8 atoms, 192 k-points): from 14 s (3 steps) to 31 s (6 steps) on 16 vCPUs (AMD EPYC), summing to 2.4 min.", "r²SCAN+rVV10 single point with band energies, 3 runs (8 atoms, 105 k-points, bands at 39 k-points): 20 to 21 s each on 4 vCPUs (AMD EPYC), summing to 61 s.", "Together these used 43 vCPU-minutes."]}}